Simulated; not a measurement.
{"formula": "TiCuAl", "space_group": "Cmcm", "property": "plasma frequency and Fermi velocity", "method": {"name": "r²SCAN", "program": "The DFT code and BoltzTraP2 26.3.1", "known_error": "In our tests on 28 metals, its plasma frequencies missed the measured ones by 13% in the median and were mostly too high, most of all in the magnets Fe and FeSn, at 1.7 and 2.6 times the measured."}, "notes": ["BoltzTraP2 interpolated the bands from 375 irreducible k-points. The sums over the Fermi surface are at 300 K, without spin–orbit coupling. The plasma frequency is Drude's, unscreened. All electrons are taken to have one mean free path λ, which isn't calculated. Correlations that make electrons heavier are left out.", "These are the figures of the magnetic order that is given, and can change much with that order."], "caution": "The crystal's structure or ground state is in some doubt; see the notes after the results.", "values": {"plasma_frequency_eV": 3.79, "rms_fermi_velocity_1e5_m_per_s": 4.09, "resistivity_times_mean_free_path_1e-16_ohm_m2": 15.0, "lowest_plasma_frequency_eV": 2.98, "highest_plasma_frequency_eV": 4.49, "resistivity_times_mean_free_path_along_best_axis_1e-16_ohm_m2": 11.5, "resistivity_times_mean_free_path_along_worst_axis_1e-16_ohm_m2": 22.7, "spin_polarisation_of_current_percent": 17}, "structure": {"cell": {"a": 4.073, "b": 10.362, "c": 4.071}, "sites": [["Ti", "4c", 0, 0.0944, 0.25], ["Cu", "4c", 0, 0.7542, 0.25], ["Al", "4c", 0, 0.404, 0.25]], "relaxed_in": "r²SCAN", "starting_structure": "a calculated one from the Alexandria database"}, "ground_state": {"method": "r²SCAN", "program": "dft", "energy_above_hull_meV_per_atom": 48, "magnetic_order": "ferromagnetic", "kind_of_order_is_decided_in_this_method": false}, "notes_on_the_results": {"notes": ["The plasma frequency is 4.49 eV along c, 3.75 along a and 2.98 along b, with a root mean square of 3.79.", "The resistivity times λ is 11.5 × 10⁻¹⁶ Ω m² along c, 14.5 along a and 22.7 along b, with a harmonic mean of 15.0.", "The mean plasma frequency is 2.90 eV for the majority spin and 2.44 eV for the minority spin, which add in squares. In these sums the two spins have 0.25 and 0.23 states per eV and atom, with root-mean-square velocities of 4.34 and 3.80 × 10⁵ m/s. With one relaxation time, the current's spin polarisation is 17%, in favour of the majority spin.", "The remaining notes are on the crystal's structure and ground state.", "The crystal lies 48 meV per atom above another structure of this formula, one from our own calculations in space group Cmcm too but with its atoms arranged differently.", "The magnetic order is undecided, since the lowest states are too close to rank with confidence. DFT often gives a metal weak moments that the real one lacks, so this one's may not be real."]}, "run_times": {"this_property": ["r²SCAN single point with band energies, 3 runs (6 atoms, 1,080 k-points, spin-polarised): from 10 s (bands at 156 k-points) to 11 s (bands at 375 k-points) on 16 vCPUs (AMD EPYC), summing to 31 s.", "BoltzTraP2, band interpolation and Boltzmann transport, 2 runs (6 atoms, 9 bands): 13 s (156 irreducible k-points) and 13 s (375 irreducible k-points) on 4 vCPUs (AMD EPYC).", "Together these used 10 vCPU-minutes."]}}